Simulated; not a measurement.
{"formula": "FeIr5", "space_group": "Cm", "property": "altermagnetism and spin splitting", "method": {"name": "r²SCAN", "program": "dft", "known_error": "Its classing of a given order agreed with a second analysis for all 137 antiferromagnets in our tests, so it is as sure as the calculated order and structure."}, "notes": ["The values leave out spin–orbit coupling.", "The remaining notes are on the crystal's structure and ground state.", "r²SCAN puts the magnetic metals Cr, Fe and Co too low in energy beside many of their compounds, so one that has been made can seem unstable, most of all where that element is among its competing phases.", "r²SCAN can give a metal moments that are too large, or that the real one lacks, and can choose the wrong order."], "caution": "The crystal's structure or ground state is in some doubt; see the notes after the results.", "structure": {"cell": {"a": 9.837, "b": 2.72, "c": 6.476, "beta": 104.68}, "sites": [["Fe", "2a", 0, 0, 0], ["Ir", "2a", 0.0553, 0, 0.6143], ["Ir", "2a", 0.3342, 0, 0.6754], ["Ir", "2a", 0.3894, 0, 0.2767], ["Ir", "2a", 0.6658, 0, 0.3317], ["Ir", "2a", 0.7234, 0, 0.9509]], "relaxed_in": "r²SCAN", "starting_structure": "a calculated one from the Alexandria database"}, "values": {"is_altermagnet": false, "largest_spin_moment_within_a_sphere_μB": 3.25}, "ground_state": {"method": "r²SCAN", "program": "dft", "energy_above_hull_meV_per_atom": 54, "magnetic_order": "antiferromagnetic"}, "notes_on_the_results": {"notes": ["In the calculated order, spins are parallel out to 2.72 Å, and opposed in all of the Fe–Fe pairs at 5.10 Å and in none at 5.44 Å. The real crystal's pattern can be another.", "It isn't an altermagnet, since a translation takes one spin's atoms to the other's, which makes the two spins' bands the same at every k-point. None of the orders that were searched is one.", "The remaining notes are on the crystal's structure and ground state.", "Another structure of this formula, one from Alexandria in space group Cmmm, lies 32 meV per atom below the crystal."]}}